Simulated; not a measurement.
{"formula": "SrTcMnP2", "space_group": "I-4m2", "property": "relaxed structure and formation energy", "method": {"name": "r²SCAN", "program": "dft", "known_error": "On magnetic metals in our tests, it missed measured formation enthalpies by 0.08 eV per atom and volumes by 2% on average. Its competing phases and elements may have used any of our builds. Put on one zero, their energies agreed within 0.13 meV per atom in nine of ten, but about one magnetic run in fifty ended in another state."}, "notes": ["A learned potential took the relaxation's first steps, and DFT finished it. No distortion of lower symmetry was looked for, except any that an order of spins or orbitals brings, so the crystal may be unstable against one.", "The hull is built from a list of measured and predicted phases of these elements, in the same method. Most of those were relaxed by a learned potential and then loosely by DFT, which in a few left the potential's cell as it was.", "In our tests the cohesive energies of 22 transition metals missed by 0.4 eV per atom on average, and a compound carries its elements' errors in proportion.", "The density takes Tc's mass number as 98.", "The states at the Fermi level are averaged over about 0.1 eV.", "Our list of phases has no other structure of this formula, so none was compared.", "Technetium has no stable isotope, so this crystal is radioactive.", "r²SCAN can give a metal moments that are too large, or that the real one lacks, and can choose the wrong order."], "structure": {"cell": {"a": 3.909, "c": 12.167}, "sites": [["Sr", "2a", 0, 0, 0], ["Tc", "2c", 0, 0.5, 0.25], ["Mn", "2d", 0, 0.5, 0.75], ["P", "4e", 0, 0, 0.3582]], "relaxed_in": "r²SCAN", "before_relaxation": {"source": "a calculated one from the Alexandria database", "space_group": "I-4m2", "cell": {"a": 3.927, "c": 12.005}, "sites": [["Sr", "2a", 0, 0, 0], ["Tc", "2c", 0, 0.5, 0.25], ["Mn", "2d", 0, 0.5, 0.75], ["P", "4e", 0, 0, 0.358]]}}, "values": {"formation_energy_eV_per_atom": -0.91, "energy_above_hull_meV_per_atom": 12, "cohesive_energy_eV_per_atom": 4.52, "band_gap_eV": 0.0, "states_at_fermi_level_per_eV_per_atom": 0.35, "unenhanced_sommerfeld_coefficient_mJ_per_K2_per_mol_of_atoms": 0.83, "density_g_per_cm3": 5.4, "volume_Å3_per_atom": 18.59, "magnetic_order": "ferromagnetic", "kind_of_order_is_decided_in_this_method": true, "net_moment_μB_per_formula_unit": 2.87, "dimensions_of_bonding": 3, "is_polar": false, "nearest_neighbours_Å": {"Mn–P": 2.36, "Tc–P": 2.36, "Sr–P": 3.26}, "neighbours": {"Sr": "8 P at 3.26 Å [SrP₈ cube]", "Tc": "4 P at 2.36 Å and 4 Mn at 2.76 Å [TcP₄ tetrahedron]", "Mn": "4 P at 2.36 Å and 4 Tc at 2.76 Å [MnP₄ tetrahedron]", "P": "2 Tc at 2.36 Å, 2 Mn at 2.36 Å and 4 Sr at 3.26 Å"}, "shortest_distances_of_other_pairs_Å": {"Sr–Tc": 3.62, "Sr–Mn": 3.62, "Sr–Sr": 3.91, "Tc–Tc": 3.91, "Mn–Mn": 3.91}, "lowest_mixture_of_other_formulas": [{"formula": "SrMn2P2", "space_group": "I4/mmm", "share_of_atoms": 0.5, "formation_energy_eV_per_atom": -0.997, "structure_is_by_analogy": true}, {"formula": "SrTc2P2", "space_group": "I4/mmm", "share_of_atoms": 0.5, "formation_energy_eV_per_atom": -0.846, "structure_is_by_analogy": true}], "energy_above_that_mixture_meV_per_atom": 12}, "notes_on_the_results": {"notes": ["Through its 8 P, Sr shares faces with 4 Sr, edges with 4 Sr, 4 Tc and 4 Mn, and corners with 8 Tc and 8 Mn. Through its 4 P, Tc shares edges with 4 Sr and 4 Mn, and corners with 8 Sr and 4 Tc (Tc–P–Tc 112°). Through its 4 P, Mn shares edges with 4 Sr and 4 Tc, and corners with 8 Sr and 4 Mn (Mn–P–Mn 112°).", "The formation energy is relative to fcc Sr (ferromagnetic in r²SCAN, unlike the real metal; the moments lower that metal by about 8 meV per Sr atom), hcp Tc, antiferromagnetic δ-Mn (lower in r²SCAN than its usual form) and black P (measured enthalpies usually start from red P or else from white P, which lies higher)."]}, "run_times": {"relaxation_and_ground_state": ["The learned potential PET-OMat, first guess at the structure, which DFT may not use (5 atoms): 7 s on 4 vCPUs (AMD EPYC).", "r²SCAN single point, 8 runs (spin-polarised): from 10 s (5 atoms, 400 k-points, light settings) to 30 s (10 atoms, 200 k-points, light settings) on 4 vCPUs (Intel Xeon), summing to 2.6 min.", "r²SCAN single point, 4 runs (spin-polarised): from 13 s (10 atoms, 512 k-points) to 37 s (20 atoms, 256 k-points) on 16 vCPUs (Intel Xeon), summing to 82 s.", "r²SCAN relaxation (5 atoms, 400 k-points, spin-polarised, 5 steps): 42 s on 4 vCPUs (Intel Xeon).", "r²SCAN relaxation (10 atoms, 512 k-points, spin-polarised, 4 steps): 29 s on 16 vCPUs (Intel Xeon).", "r²SCAN single point with band energies (5 atoms, 1,024 k-points, bands at 210 k-points, spin-polarised): 27 s on 16 vCPUs (Intel Xeon).", "Together these used 50 vCPU-minutes."]}}